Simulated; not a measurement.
{"formula": "ScWTcOs", "space_group": "F-43m", "property": "relaxed structure and formation energy", "method": {"name": "r²SCAN", "program": "dft", "known_error": "On alloys and other crystals with few anions or none in our tests, it missed measured formation enthalpies by 0.05 eV per atom and volumes by 1.5% on average. Its competing phases and elements may have used any of our builds. Put on one zero, their energies agreed within 0.13 meV per atom in nine of ten, but about one magnetic run in fifty ended in another state."}, "notes": ["A learned potential took the relaxation's first steps, and DFT finished it. No distortion of lower symmetry was looked for, except any that an order of spins or orbitals brings, so the crystal may be unstable against one.", "The values with spin–orbit coupling rest on a further run, with no atom moved. All the others leave it out.", "The hull is built from a list of measured and predicted phases of these elements, in the same method. Most of those were relaxed by a learned potential and then loosely by DFT, which in a few left the potential's cell as it was.", "In our tests the cohesive energies of 22 transition metals missed by 0.4 eV per atom on average, and a compound carries its elements' errors in proportion.", "The density takes Tc's mass number as 98.", "The states at the Fermi level are averaged over about 0.1 eV.", "Our list of phases has no other structure of this formula, so none was compared.", "Technetium has no stable isotope, so this crystal is radioactive."], "structure": {"cell": {"a": 6.289}, "sites": [["Sc", "4a", 0, 0, 0], ["W", "4b", 0.5, 0.5, 0.5], ["Tc", "4c", 0.25, 0.25, 0.25], ["Os", "4d", 0.75, 0.75, 0.75]], "relaxed_in": "r²SCAN", "before_relaxation": {"source": "a calculated one from the Open Quantum Materials Database", "space_group": "F-43m", "cell": {"a": 6.312}, "sites": [["Sc", "4a", 0, 0, 0], ["W", "4b", 0.5, 0.5, 0.5], ["Tc", "4c", 0.25, 0.25, 0.25], ["Os", "4d", 0.75, 0.75, 0.75]]}}, "values": {"formation_energy_eV_per_atom": -0.332, "energy_above_hull_meV_per_atom": 0, "cohesive_energy_eV_per_atom": 6.93, "band_gap_eV": 0.0, "states_at_fermi_level_per_eV_per_atom": 0.18, "unenhanced_sommerfeld_coefficient_mJ_per_K2_per_mol_of_atoms": 0.43, "density_g_per_cm3": 13.8, "volume_Å3_per_atom": 15.55, "magnetic_order": "none", "formation_energy_with_spin_orbit_eV_per_atom": -0.325, "band_gap_with_spin_orbit_eV": 0.0, "states_at_fermi_level_with_spin_orbit_per_eV_per_atom": 0.18, "dimensions_of_bonding": 3, "is_polar": false, "nearest_neighbours_Å": {"Sc–Os": 2.72, "Sc–Tc": 2.72, "W–Tc": 2.72}, "neighbours": {"Sc": "4 Tc at 2.72 Å, 4 Os at 2.72 Å and 6 W at 3.14 Å", "W": "4 Tc at 2.72 Å, 4 Os at 2.72 Å and 6 Sc at 3.14 Å", "Tc": "4 Sc at 2.72 Å, 4 W at 2.72 Å and 6 Os at 3.14 Å", "Os": "4 Sc at 2.72 Å, 4 W at 2.72 Å and 6 Tc at 3.14 Å"}, "lowest_mixture_of_other_formulas": [{"formula": "Sc2Tc3Os", "space_group": "P6_3/mmc", "share_of_atoms": 0.5, "formation_energy_eV_per_atom": -0.377, "structure_is_by_analogy": true}, {"formula": "ScOs2", "space_group": "P6_3/mmc", "share_of_atoms": 0.25, "formation_energy_eV_per_atom": -0.421, "structure_is_from": "the Materials Project"}, {"formula": "W", "share_of_atoms": 0.25}], "energy_above_that_mixture_meV_per_atom": -38}, "notes_on_the_results": {"notes": ["The formation energy is relative to hcp Sc (ferromagnetic in r²SCAN, unlike the real metal; the moments lower that metal by about 40 meV per Sc atom), bcc W, hcp Tc and hcp Os.", "The relaxed crystal is itself among the listed phases, one from our own calculations.", "No lower state came from starting with parallel spins.", "Its electrons could fill whole bands, but these overlap the next by at least 0.88 eV."]}, "run_times": {"relaxation_and_ground_state": ["The learned potential PET-MAD, first guess at the structure, which DFT may not use (4 atoms): 17 s on 4 vCPUs (AMD EPYC).", "r²SCAN single point, 4 runs (4 atoms): from 3 s (5×5×5 k-mesh, spin-polarised) to 3 s (8×8×8 k-mesh, spin-polarised, light settings) on 4 vCPUs (AMD EPYC), summing to 12 s.", "r²SCAN relaxation, 2 runs (4 atoms, 4 steps): 4 s (9×9×9 k-mesh) and 11 s (15×15×15 k-mesh) on 4 vCPUs (AMD EPYC).", "r²SCAN single point with band energies (4 atoms, 9×9×9 k-mesh, bands at 132 k-points): 5 s on 4 vCPUs (AMD EPYC).", "r²SCAN single point with density of states (4 atoms, 13×13×13 k-mesh): 5 s on 4 vCPUs (AMD EPYC).", "r²SCAN+SOC single point with density of states (4 atoms, 13×13×13 k-mesh): 11 s on 16 vCPUs (Intel Xeon).", "Together these used 6.5 vCPU-minutes."]}}